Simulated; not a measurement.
{"formula": "Si", "space_group": "Cmcm", "property": "Bader charges", "method": {"name": "r²SCAN, with Bader's analysis of the density", "program": "our DFT code", "known_error": "In our tests on over 100 crystals, our DFT code's and VASP's mean charges of an element differed by 0.01 e in the median, and by about 0.3 e at most, in perchlorates, where our DFT code's match a calculation with all the electrons."}, "notes": ["Sites are numbered by element in the order of the structure's list, and are given only where an element's atoms differ by 0.05 e or more.", "A Bader charge is not an oxidation state: in a salt it's usually smaller, and in an alloy it also counts how the atoms share the space.", "Our own script averages the atoms' charges, and gives any maximum of the density on a bond between two like atoms of a non-metal or metalloid to those atoms."], "caution": "The crystal's structure or ground state is in some doubt; see the notes after the results.", "structure": {"cell": {"a": 3.83, "b": 10.719, "c": 12.685}, "sites": [["Si", "8f", 0, 0.0287, 0.0906], ["Si", "8f", 0, 0.2427, 0.0549], ["Si", "8f", 0, 0.4287, 0.1573]], "relaxed_in": "r²SCAN", "starting_structure": "a calculated one from the Materials Project"}, "values": {"mean_charges_e": {"Si": 0.0}, "charges_of_unlike_sites_e": {"Si1": -0.03, "Si2": -0.01, "Si3": 0.03}, "mean_basin_volumes_Å3": {"Si": 21.4}}, "ground_state": {"method": "r²SCAN", "program": "our DFT code", "energy_above_hull_meV_per_atom": 110, "magnetic_order": "none"}, "notes_on_the_results": {"notes": ["The remaining notes are on the crystal's structure and ground state.", "Another structure of this formula, a measured one (COD 4104917) in space group Fd-3m, lies 110 meV per atom below the crystal.", "At its size, the gap in r²SCAN is typically 20 to 40% too narrow, by our tests, and can be under half the real one."]}, "run_times": {"this_property": ["Our DFT code, r²SCAN single point with Bader charges (12 atoms, 180 k-points): 9 s on 4 vCPUs (AMD EPYC)."]}}